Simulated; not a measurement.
{"formula": "Ti2Pt2InAl", "space_group": "P-6m2", "property": "magnetic moments under pressure", "method": {"name": "r²SCAN, from cells of slightly less and more volume with the shape and atoms relaxed, at 0 K", "program": "dft", "known_error": "In our tests of r²SCAN on three strongly magnetic metals, the net moment's fall with pressure was within 12% of the measured one in two of them, but three times too small in YFe₂, and in 29 crystals whose d ln m/d ln V was 1 or more, another meta-GGA found no magnetic order in half, and typically differed by a factor of two in the rest."}, "notes": ["The values leave out spin–orbit coupling.", "The remaining notes are on the crystal's structure and ground state.", "r²SCAN can give a metal moments that are too large, or that the real one lacks, and can choose the wrong order."], "structure": {"cell": {"a": 4.508, "c": 5.604}, "sites": [["Ti", "2g", 0, 0, 0.2395], ["Pt", "1c", "1/3", "2/3", 0], ["Pt", "1f", "2/3", "1/3", 0.5], ["In", "1d", "1/3", "2/3", 0.5], ["Al", "1e", "2/3", "1/3", 0]], "relaxed_in": "r²SCAN", "starting_structure": "a calculated one from the Open Quantum Materials Database"}, "values": {"log_moment_slope_with_log_volume": 3.2, "hydrostatic_bulk_modulus_GPa": 155}, "ground_state": {"method": "r²SCAN", "program": "dft", "energy_above_hull_meV_per_atom": 78, "magnetic_order": "antiferromagnetic"}, "notes_on_the_results": {"notes": ["With 2% less and more volume (steps of 0.02 in ln V), and the shape and atoms relaxed, in the same magnetic order, the pressure changes by +3.23 and −2.96 GPa, which is a bulk modulus of 155 GPa. Each 1% of volume changes a by 0.25% and c by 0.51%.", "The integral of the spin density's size, which is 0.24 μB per atom, changes by −6.64% when squeezed and by +6.14% when stretched, so d ln m/d ln V is 3.20."]}, "run_times": {"this_property": ["r²SCAN relaxation in a fixed cell, 6 runs (12 atoms, 540 k-points, spin-polarised): from 54 s (1 step) to 3.0 min (4 steps) on 16 vCPUs, summing to 10 min."]}}